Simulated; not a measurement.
{"formula": "BiSc(BO3)2", "space_group": "R-3", "property": "infrared spectrum", "method": {"name": "r²SCAN, from the harmonic vibrations at Γ and the Born charges", "program": "dft", "known_error": "In our tests of r²SCAN on 200 measured infrared and Raman lines of 41 crystals, half of the frequencies were within 1.6% and nine in ten within 7%, soft ones worst, but no intensity was compared with a measurement."}, "notes": ["By symmetry, the optical modes are 4Ag + 4Eg, seen in Raman spectra alone; and 5Au + 5Eu, seen in infrared spectra alone.", "Only a few kinds of bond are examined in naming a mode's motion, so it may also stretch others.", "The lines are at their harmonic, transverse frequencies. Stability away from Γ wasn't calculated. Intensities are areas, averaged over directions and for a mole of the formula as it's written. A relative one has the largest as 100, and is null where symmetry forbids the line. Brackets give the direction of the field that is absorbed. Only the main shares of the kinetic energy are given.", "The values leave out spin–orbit coupling.", "The remaining notes are on the crystal's structure and ground state.", "With spin–orbit coupling a gap in r²SCAN is usually too narrow, so it needn't be nearer the real one than the gap without."], "structure": {"cell": {"a": 4.949, "c": 16.133}, "sites": [["Bi", "3a", 0, 0, 0], ["Sc", "3b", 0, 0, 0.5], ["B", "6c", 0, 0, 0.2438], ["O", "18f", 0.0341, 0.2937, 0.2448]], "relaxed_in": "r²SCAN", "starting_structure": "a calculated one, made by putting other elements into a structure from the Materials Project or the Crystallography Open Database and relaxing it with the learned potential PET-OMat"}, "values": {"infrared_active_lines": 10, "strongest_line_cm-1": 1206, "its_intensity_km_per_mol": 6593, "total_intensity_km_per_mol": 11805, "highest_polar_longitudinal_frequency_cm-1": 1354, "lines": [{"frequency_cm-1": 116, "symmetry": "Eu (⊥ c)", "relative_intensity": 6, "raman_active": false, "kinetic_energy": "O 45%, Bi 37%"}, {"frequency_cm-1": 128, "symmetry": "Au (∥ c)", "relative_intensity": 5, "raman_active": false, "kinetic_energy": "O 60%, Bi 32%"}, {"frequency_cm-1": 167, "symmetry": "Eu (⊥ c)", "relative_intensity": 4, "raman_active": false, "kinetic_energy": "O 83%", "motion": "turns BO₃ groups"}, {"frequency_cm-1": 210, "symmetry": "Au (∥ c)", "relative_intensity": 8, "raman_active": false, "kinetic_energy": "O 90%", "motion": "turns BO₃ groups"}, {"frequency_cm-1": 211, "symmetry": "Eg", "relative_intensity": null, "raman_active": true, "kinetic_energy": "O 89%", "motion": "shifts BO₃ groups"}, {"frequency_cm-1": 253, "symmetry": "Ag", "relative_intensity": null, "raman_active": true, "kinetic_energy": "O 89%"}, {"frequency_cm-1": 309, "symmetry": "Eu (⊥ c)", "relative_intensity": 36, "raman_active": false, "kinetic_energy": "Sc 64%, O 33%", "motion": "stretches Sc–O"}, {"frequency_cm-1": 322, "symmetry": "Au (∥ c)", "relative_intensity": 9, "raman_active": false, "kinetic_energy": "Sc 87%", "motion": "stretches Sc–O"}, {"frequency_cm-1": 365, "symmetry": "Eg", "relative_intensity": null, "raman_active": true, "kinetic_energy": "O 94%", "motion": "turns BO₃ groups"}, {"frequency_cm-1": 444, "symmetry": "Ag", "relative_intensity": null, "raman_active": true, "kinetic_energy": "O 78%, B 22%"}, {"frequency_cm-1": 596, "symmetry": "Eu (⊥ c)", "relative_intensity": 3, "raman_active": false, "kinetic_energy": "O 88%", "motion": "bends BO₃ groups"}, {"frequency_cm-1": 618, "symmetry": "Eg", "relative_intensity": null, "raman_active": true, "kinetic_energy": "O 92%", "motion": "bends BO₃ groups"}, {"frequency_cm-1": 714, "symmetry": "Au (∥ c)", "relative_intensity": 8, "raman_active": false, "kinetic_energy": "B 81%, O 19%", "motion": "bends BO₃ groups"}, {"frequency_cm-1": 739, "symmetry": "Ag", "relative_intensity": null, "raman_active": true, "kinetic_energy": "B 67%, O 33%", "motion": "bends BO₃ groups"}, {"frequency_cm-1": 938, "symmetry": "Au (∥ c)", "relative_intensity": 0, "raman_active": false, "kinetic_energy": "O 99%", "motion": "stretches B–O symmetrically"}, {"frequency_cm-1": 945, "symmetry": "Ag", "relative_intensity": null, "raman_active": true, "kinetic_energy": "O 100%", "motion": "stretches B–O symmetrically"}, {"frequency_cm-1": 1206, "symmetry": "Eu (⊥ c)", "relative_intensity": 100, "raman_active": false, "kinetic_energy": "B 76%, O 24%", "motion": "stretches B–O antisymmetrically"}, {"frequency_cm-1": 1241, "symmetry": "Eg", "relative_intensity": null, "raman_active": true, "kinetic_energy": "B 75%, O 25%", "motion": "stretches B–O antisymmetrically"}]}, "ground_state": {"method": "r²SCAN", "program": "dft", "energy_above_hull_meV_per_atom": 0, "magnetic_order": "none"}, "notes_on_the_results": {"notes": ["The Born charges, as means over directions and each element's atoms, are 4.68 for Bi, 4.25 for Sc, 2.32 for B and −2.26 for O. A line's dipole needn't follow from the mean Born charges, since their principal values run from 0.59 to 3.19 for B and from −3.03 to −1.01 for O.", "The remaining notes are on the crystal's structure and ground state.", "Without spin–orbit coupling, a wide gap in r²SCAN of an oxide of Bi is typically within about 10% of the measured edge of absorption."]}, "run_times": {"this_property": ["r²SCAN DFPT Γ-point phonons, permittivity and Born charges with their ground state (10 atoms, 98 k-points, further k-points of its own for the field's response): 19 s on 16 vCPUs (AMD EPYC)."]}}